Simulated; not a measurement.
{"material": "amorphous Hf₇₆La₁₉Si₅ oxide", "family": "amorphous high-κ oxides", "design": {"base": "Hf", "second": "La", "second_percent": 19, "third": "Si", "third_percent": 5, "fourth": null, "fourth_percent": 0, "nitrogen": 0}, "nominal_atomic_percent": {"Hf": 26.16, "La": 6.54, "O": 65.58, "Si": 1.72}, "method": "One cell of this glass, which learned potentials quenched from the melt and DFT then relaxed. One cell's values scatter about the glass's. Springs kept the hot anions from pairing. So fast a quench leaves more disorder than a real glass has, and the composition may really crystallise or unmix. VASP then calculated the cells in r²SCAN+rVV10 at one k-point, without spin. A cell counts as relaxed if no force is over 0.15 eV/Å. A learned potential proposes how the ions follow a strain or a field, and directions in which it slides are pinned. That can leave one cell's modulus a fifth too high. The moduli are Voigt's averages, an upper bound. Neighbours are counted within 1.32 times the cation's usual distance to its three nearest anions, and their means are over the cations. The mean bond length averages each kind of bond's median. The formation energy is from the elements' crystals and molecules, whose runs had their own cutoff and k-meshes, with no correction. The electrons' responses are plain r²SCAN's. The spectrum is of independent electrons on a finer mesh, with the empty bands raised by HSE06's shift. Tauc's line is fitted where α is 30,000 to 200,000 per cm, and no gap is given where it ends well below the cells' lowest transitions. The index is at 633 nm, from ε∞ in a finite field, with that spectrum's dispersion.", "check_against_measurements": {"summary": "Against measurements on dense films and bulk glasses of oxides and oxynitrides, this method's mean error, and its root-mean-square error in a change, were: density 1% low and 5% (45 cases); Young's modulus 18% low and 21% (29 cases); index 1% high and 3% (34 cases); dielectric constant κ 3% low and 37% (76 cases); Tauc gap 13% low and 23% (31 cases, and 1 with no value). Over amorphous materials of all sorts, they were 1% high and 2% for 50 bond lengths, and 1% high and 13% for 53 coordination numbers. No formation energy or thermal conductivity was compared.", "properties": {"density": {"bar": "met", "least_change_taken_as_resolved": "12%"}, "Young's modulus": {"bar": "missed, with an error in a change of 21% (23% among films), against a bar of 11% and 64% for predicting no change", "least_change_taken_as_resolved": "26%"}, "refractive index": {"bar": "missed, with an error in a change of 4.1% among films, against a bar of 3.5% and 19% for predicting no change", "least_change_taken_as_resolved": "7%"}, "dielectric constant κ": {"bar": "missed, with an error in a change of 37% (45% among films), against a bar of 15% and 90% for predicting no change", "least_change_taken_as_resolved": "57%"}, "Tauc gap": {"bar": "missed, with an error in a change of 23%, against a bar of 9% and 39% for predicting no change", "least_change_taken_as_resolved": "26%"}, "mean bond length": {"bar": "missed, with an error in a change of 2.7% among films, against a bar of 2% and 22% for predicting no change", "least_change_taken_as_resolved": "4%"}, "mean coordination number": {"bar": "missed, with an error in a change of 13% (15% among films), against a bar of 10% and 69% for predicting no change", "least_change_taken_as_resolved": "17%"}}}, "atoms_in_the_cell": {"Hf": 26, "La": 6, "O": 65, "Si": 2}, "density_g_per_cm3": 8.488, "youngs_modulus_gpa": 130.17, "mean_coordination": 6.206, "mean_bond_length_angstrom": 2.149, "formation_energy_ev_per_atom": -3.721, "bulk_modulus_gpa": 132.14, "shear_modulus_gpa": 48.723, "failures": [], "structure_from_the_learned_potential": {"cubic_cell_side_angstrom": 10.907, "positions_angstrom": {"Hf": [[0.103, 3.268, 5.519], [3.378, 2.221, 4.595], [4.645, 10.45, 9.053], [9.464, 0.165, 5.817], [6.116, 1.762, 0.936], [0.527, 8.096, 5.539], [5.893, 7.218, 3.255], [9.663, 5.424, 7.748], [6.197, 4.796, 6.041], [7.29, 2.189, 4.421], [0.987, 3.881, 2.144], [1.894, 5.318, 9.98], [9.52, 6.391, 0.25], [4.118, 4.162, 1.404], [1.348, 8.567, 9.274], [4.037, 3.09, 7.799], [3.811, 7.681, 0.04], [1.964, 0.014, 7.143], [1.172, 7.481, 2.21], [7.984, 7.877, 6.424], [3.813, 9.937, 2.573], [9.019, 5.408, 3.81], [9.245, 8.678, 3.142], [3.185, 5.367, 4.391], [6.63, 9.285, 0.502], [0.977, 0.201, 3.353]], "La": [[2.124, 1.314, 10.79], [9.398, 1.188, 0.955], [6.333, 5.102, 9.831], [5.33, 10.509, 5.605], [3.97, 7.406, 6.993], [7.364, 1.659, 8.514]], "O": [[10.038, 7.192, 6.764], [5.064, 5.146, 7.716], [7.642, 5.95, 7.078], [2.095, 10.706, 1.742], [10.238, 8.024, 1.477], [7.789, 2.23, 10.709], [9.278, 9.087, 5.226], [3.471, 1.204, 8.918], [3.413, 1.502, 6.466], [6.112, 8.423, 6.475], [9.934, 3.362, 7.692], [1.474, 8.621, 7.256], [4.143, 2.084, 1.098], [0.123, 5.127, 0.737], [10.799, 1.948, 9.842], [5.53, 3.023, 9.117], [2.263, 6.983, 5.276], [5.346, 8.613, 9.828], [1.039, 8.972, 3.612], [0.341, 5.836, 8.884], [1.817, 4.212, 5.386], [9.907, 10.627, 3.02], [8.492, 10.183, 10.554], [0.555, 1.89, 1.818], [5.445, 10.571, 1.713], [7.475, 8.838, 2.345], [4.301, 3.848, 5.586], [4.883, 8.768, 3.898], [6.001, 3.865, 0.911], [10.408, 7.0, 3.868], [2.983, 9.496, 10.239], [3.101, 8.171, 1.929], [4.618, 5.625, 2.777], [2.243, 3.781, 0.467], [9.785, 4.868, 5.706], [10.373, 3.949, 3.433], [8.521, 5.86, 1.855], [5.039, 6.274, 5.087], [1.818, 5.716, 2.814], [7.92, 7.784, 10.466], [6.744, 2.899, 6.429], [2.976, 3.569, 3.068], [3.998, 5.611, 10.824], [7.714, 7.088, 4.343], [5.941, 0.18, 7.714], [7.537, 0.313, 5.329], [9.525, 0.785, 7.737], [0.579, 10.429, 5.634], [5.541, 7.663, 1.241], [3.132, 0.109, 4.139], [2.888, 7.065, 9.038], [3.696, 9.799, 7.305], [10.297, 8.264, 9.731], [7.503, 1.68, 2.446], [1.623, 7.257, 0.164], [8.679, 5.342, 9.593], [8.359, 9.046, 8.064], [1.111, 10.58, 8.881], [2.565, 3.986, 8.645], [7.335, 4.283, 4.267], [0.867, 1.858, 7.14], [1.282, 1.9, 4.38], [5.332, 1.71, 4.189], [6.044, 0.263, 10.367], [9.434, 1.955, 4.992]], "Si": [[8.811, 8.89, 9.595], [10.584, 1.968, 8.262]]}}, "structure_relaxed_by_dft": {"cubic_cell_side_angstrom": 10.873, "positions_angstrom": {"Hf": [[0.099, 3.263, 5.511], [3.363, 2.222, 4.584], [4.625, 10.404, 9.026], [9.438, 0.153, 5.78], [6.091, 1.761, 0.913], [0.527, 8.085, 5.517], [5.887, 7.194, 3.237], [9.629, 5.413, 7.72], [6.188, 4.784, 6.016], [7.274, 2.171, 4.41], [1.001, 3.864, 2.162], [1.884, 5.293, 9.959], [9.523, 6.39, 0.225], [4.101, 4.149, 1.395], [1.339, 8.531, 9.243], [4.027, 3.075, 7.772], [3.795, 7.656, 0.04], [1.966, 0.023, 7.142], [1.159, 7.454, 2.205], [7.962, 7.85, 6.398], [3.792, 9.902, 2.562], [8.993, 5.385, 3.783], [9.211, 8.643, 3.131], [3.187, 5.362, 4.375], [6.607, 9.246, 0.496], [0.967, 0.212, 3.342]], "La": [[2.104, 1.287, 10.765], [9.361, 1.213, 0.974], [6.325, 5.096, 9.797], [5.294, 10.479, 5.579], [3.96, 7.373, 6.975], [7.348, 1.628, 8.483]], "O": [[10.013, 7.174, 6.747], [5.054, 5.122, 7.705], [7.614, 5.932, 7.08], [2.063, 10.634, 1.721], [10.205, 8.029, 1.46], [7.766, 2.243, 10.663], [9.269, 9.043, 5.207], [3.426, 1.175, 8.864], [3.412, 1.486, 6.439], [6.09, 8.387, 6.456], [9.911, 3.361, 7.665], [1.475, 8.598, 7.232], [4.117, 2.065, 1.106], [0.141, 5.129, 0.758], [10.766, 1.952, 9.825], [5.497, 2.988, 9.121], [2.265, 6.975, 5.243], [5.329, 8.571, 9.786], [1.018, 8.949, 3.596], [0.336, 5.837, 8.867], [1.811, 4.208, 5.364], [9.851, 10.606, 3.05], [8.471, 10.162, 10.529], [0.565, 1.867, 1.832], [5.424, 10.532, 1.698], [7.431, 8.792, 2.34], [4.289, 3.841, 5.575], [4.869, 8.74, 3.878], [5.987, 3.857, 0.919], [10.39, 6.97, 3.838], [2.981, 9.474, 10.203], [3.085, 8.131, 1.932], [4.605, 5.61, 2.761], [2.227, 3.755, 0.47], [9.748, 4.867, 5.682], [10.33, 3.925, 3.419], [8.509, 5.873, 1.842], [5.039, 6.251, 5.065], [1.824, 5.692, 2.804], [7.884, 7.757, 10.419], [6.722, 2.888, 6.419], [2.972, 3.557, 3.058], [3.975, 5.591, 10.791], [7.71, 7.072, 4.338], [5.905, 0.191, 7.683], [7.511, 0.294, 5.298], [9.512, 0.785, 7.7], [0.587, 10.41, 5.613], [5.525, 7.616, 1.226], [3.105, 0.117, 4.114], [2.881, 7.037, 9.017], [3.685, 9.752, 7.278], [10.257, 8.22, 9.711], [7.471, 1.673, 2.431], [1.609, 7.241, 0.158], [8.657, 5.325, 9.568], [8.344, 9.045, 8.025], [1.077, 10.539, 8.868], [2.551, 3.971, 8.616], [7.307, 4.268, 4.252], [0.891, 1.865, 7.134], [1.272, 1.912, 4.373], [5.313, 1.711, 4.173], [6.026, 0.253, 10.324], [9.396, 1.958, 4.981]], "Si": [[8.782, 8.872, 9.561], [10.561, 1.966, 8.241]]}}, "run_times": ["melt and quench on the learned potential PET-MAD-S 1.6 (with VASP's single points, to correct its pressure), 6 runs (99 to 101 atoms): 4,861 to 7,745 s each on 4 vCPUs (AMD EPYC, Intel Xeon).", "r²SCAN+rVV10 relaxation in VASP, 6 runs (99 to 101 atoms): 442 to 1,545 s each on 16 vCPUs (AMD EPYC, Intel Xeon).", "r²SCAN response to a field in VASP, 4 runs (99 to 101 atoms): 1,704 to 5,478 s each on 16 vCPUs (AMD EPYC).", "r²SCAN+rVV10 force constants in VASP, 4 runs (99 to 101 atoms): 669 to 1,116 s each on 16 vCPUs (AMD EPYC, Intel Xeon).", "r²SCAN+rVV10 elastic constants in VASP, 6 runs (99 to 101 atoms): 1,174 to 3,517 s each on 16 vCPUs (AMD EPYC, Intel Xeon).", "HSE06 levels in VASP, 4 runs (99 to 101 atoms): 296 to 371 s each on 16 vCPUs (AMD EPYC).", "r²SCAN optical spectrum in VASP, 4 runs (99 to 101 atoms): 688 to 1,186 s each on 16 vCPUs (AMD EPYC).", "r²SCAN response to a field in VASP (again, by damped steps, as the Born charges had missed their sum rule) (101 atoms): 3,043 s on 16 vCPUs (Intel Xeon)."]}